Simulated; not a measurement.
{"formula": "Ac2NiNpO8", "space_group": "P-1", "property": "effective masses", "method": {"name": "r²SCAN+U without spin–orbit coupling or phonons, as the bare bands' conductivity masses, averaged over each edge's carriers at 300 K", "program": "The DFT code and BoltzTraP2 26.3.1"}, "notes": ["A carrier's mass is the harmonic mean over directions.", "The distance to the next band is the least at one k-point, among the states within 0.1 eV of the edge.", "A density-of-states mass is that of one band with both spins which would hold as many carriers.", "The moments are held in their order, which a real crystal may have lost at 300 K. Another order, even of nearly the same energy, can halve or double a heavy mass.", "Values are capped at 50 mₑ. A heavier mass is only rough, and the interpolation's noise can make it far too light.", "These masses can depend strongly on the U, and with the same U two codes differed by a quarter in one of our tests. Real carriers in such a crystal may hop as small polarons, which are left out.", "In reality an actinide's 5f bands are much changed by spin–orbit coupling and by correlation, which are left out, so the figures for any edge that is made of them are only a rough guide.", "Coordinates of k are in the reciprocal axes of the conventional cell.", "The remaining notes are on the crystal's structure and ground state.", "In our tests on oxides, the gap in r²SCAN with a U missed measured ones by 0.5 eV on average, and was about as often too wide as too narrow.", "With spin–orbit coupling a gap in r²SCAN+U is usually too narrow, so it needn't be nearer the real one than the gap without.", "r²SCAN+U can choose the wrong magnetic order, or give one to a crystal that really has none."], "caution": "Some of these results are doubtful; see the notes after them.", "values": {"electron_mass_mₑ": 24, "electron_masses_by_direction_mₑ": {"along a": 8.9, "at 7° from the normal to the ab plane": "over 50", "at 4° from the normal to the ac plane": "over 50"}, "electron_density_of_states_mass_mₑ": 18, "effective_density_of_conduction_states_at_300_K_per_cm3": 1.9e+21, "conduction_bottom_at": "zone-boundary point k = (0.5, 0.5, 0.5)", "distance_to_the_next_conduction_band_of_its_spin_eV": 0.4, "distance_to_the_conduction_bottom_of_the_other_spin_eV": 0.01, "hole_mass_mₑ": 4.4, "hole_masses_by_direction_mₑ": {"at 18° from [1−10]": 2.2, "at 12° from c": 6.3, "at 27° from a": 14}, "hole_density_of_states_mass_mₑ": 4.7, "effective_density_of_valence_states_at_300_K_per_cm3": 2.5e+20, "valence_top_at": "near k = (0.07, 0.44, 0.3)", "distance_to_the_next_valence_band_of_its_spin_eV": 0.21, "distance_to_the_valence_top_of_the_other_spin_eV": 0.1}, "structure": {"cell": {"a": 4.483, "b": 5.403, "c": 7.739, "alpha": 77.89, "beta": 83.07, "gamma": 80.27}, "sites": [["Ni", "1a", 0, 0, 0], ["Ac", "2i", 0.4395, 0.4232, 0.7714], ["Np", "1b", 0, 0, 0.5], ["O", "2i", 0.0106, 0.1538, 0.7547], ["O", "2i", 0.1055, 0.2875, 0.3338], ["O", "2i", 0.2967, 0.7516, 0.9575], ["O", "2i", 0.3981, 0.7839, 0.4936]], "relaxed_in": "r²SCAN+U (U = 2.4 eV on Ni)", "starting_structure": "a calculated one from the Alexandria database"}, "ground_state": {"method": "r²SCAN+U", "program": "dft", "energy_above_hull_meV_per_atom": 98, "magnetic_order": "ferromagnetic", "kind_of_order_is_decided_in_this_method": false}, "notes_on_the_results": {"notes": ["Electrons, whose edge lies at the zone-boundary point k = (0.5, 0.5, 0.5): 8.88 mₑ along a, 97 at 7° from the normal to the ab plane and 820 at 4° from the normal to the ac plane, with a harmonic mean of 24.2. Their density-of-states mass, that of one band with both spins which would hold as many carriers as all their valleys do, is 18.1 mₑ. At the edge's own wavevector, the next band of its spin lies 0.40 eV higher. Among the states within 0.1 eV of the edge, that vertical distance is no smaller. The other spin's edge lies about 0.01 eV higher.", "The gap of these bands, 0.92 eV, is well under HSE06's, 2.46, but HSE06 can overstate the gaps of such compounds, so either may be the nearer.", "The remaining notes are on the crystal's structure and ground state.", "The magnetic order is undecided, since the lowest states are too close to rank with confidence."], "on_the_method": {"known_error": "We have no test on magnets or on bands as narrow as its electrons' and holes', whose masses depend strongly on the functional and the U, and whose real carriers often hop as small polarons."}}, "run_times": {"this_property": ["r²SCAN+U single point with band energies, 6 runs (12 atoms, 240 k-points, spin-polarised): from 42 s (bands at 1 k-point) to 2.4 min (bands at 320 k-points) on 16 vCPUs (Intel Xeon), summing to 9.1 min.", "BoltzTraP2, band interpolation and Boltzmann transport (12 atoms, 9 bands, 414 irreducible k-points): 13 s on 4 vCPUs (Intel Xeon).", "Together these used 2.4 vCPU-hours."]}}